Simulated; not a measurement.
{"formula": "Ru2InSn", "space_group": "P4/mmm", "property": "relaxed structure and formation energy", "method": {"name": "r²SCAN", "program": "dft", "known_error": "On alloys and other crystals with few anions or none in our tests, it missed measured formation enthalpies by 0.05 eV per atom and volumes by 1.5% on average. Its competing phases and elements may have used any of our builds. Put on one zero, their energies agreed within 0.13 meV per atom in nine of ten, but about one magnetic run in fifty ended in another state."}, "notes": ["A learned potential took the relaxation's first steps, and DFT finished it. No distortion of lower symmetry was looked for, except any that an order of spins or orbitals brings, so the crystal may be unstable against one.", "The values with spin–orbit coupling rest on a further run, with no atom moved. All the others leave it out.", "The hull is built from a list of measured and predicted phases of these elements, in the same method. Most of those were relaxed by a learned potential and then loosely by DFT, which in a few left the potential's cell as it was.", "In our tests the cohesive energies of 22 transition metals missed by 0.4 eV per atom on average, and a compound carries its elements' errors in proportion.", "The states at the Fermi level are averaged over about 0.1 eV.", "The formation energy is relative to hcp Ru, tetragonal In and grey Sn.", "Our list of phases has no other structure of this formula, so none was compared.", "r²SCAN puts grey tin, the reference for Sn, about 0.1 eV per atom too far below white tin, the metal (against the real difference in Mehl et al., arXiv:2010.07168). So a metal's formation energy can be about 0.1 eV too high for each Sn atom, as our fit to measured intermetallics also finds, with a wide scatter. That changes its energy above the hull only where elemental Sn is a competing phase."], "structure": {"cell": {"a": 3.194, "c": 6.415}, "sites": [["Ru", "2g", 0, 0, 0.2587], ["In", "1c", 0.5, 0.5, 0], ["Sn", "1d", 0.5, 0.5, 0.5]], "relaxed_in": "r²SCAN", "before_relaxation": {"source": "a calculated one from the Alexandria database", "space_group": "P4/mmm", "cell": {"a": 3.225, "c": 6.471}, "sites": [["Ru", "2g", 0, 0, 0.2585], ["In", "1c", 0.5, 0.5, 0], ["Sn", "1d", 0.5, 0.5, 0.5]]}}, "values": {"formation_energy_eV_per_atom": -0.081, "energy_above_hull_meV_per_atom": 63, "cohesive_energy_eV_per_atom": 4.64, "band_gap_eV": 0.0, "states_at_fermi_level_per_eV_per_atom": 0.31, "unenhanced_sommerfeld_coefficient_mJ_per_K2_per_mol_of_atoms": 0.74, "density_g_per_cm3": 11.05, "volume_Å3_per_atom": 16.37, "magnetic_order": "none", "formation_energy_with_spin_orbit_eV_per_atom": -0.079, "band_gap_with_spin_orbit_eV": 0.0, "states_at_fermi_level_with_spin_orbit_per_eV_per_atom": 0.32, "dimensions_of_bonding": 3, "is_polar": false, "nearest_neighbours_Å": {"Ru–Sn": 2.74, "Ru–In": 2.8}, "neighbours": {"Ru": "4 Sn at 2.74 Å, 4 In at 2.80 Å and 5 Ru (1 at 3.10 and 4 at 3.19 Å)", "In": "8 Ru at 2.80 Å, 4 In at 3.19 Å and 2 Sn at 3.21 Å", "Sn": "8 Ru at 2.74 Å, 4 Sn at 3.19 Å and 2 In at 3.21 Å"}, "lowest_mixture_of_other_formulas": [{"formula": "Ru2Sn3", "space_group": "P-4c2", "share_of_atoms": 0.417, "formation_energy_eV_per_atom": -0.151, "structure_is_from": "the Materials Project"}, {"formula": "RuIn3", "space_group": "P4_2/mnm", "share_of_atoms": 0.333, "formation_energy_eV_per_atom": -0.243, "structure_is_from": "the Materials Project"}, {"formula": "Ru", "share_of_atoms": 0.25}], "energy_above_that_mixture_meV_per_atom": 63}, "notes_on_the_results": {"notes": ["No lower state came from starting with parallel spins."]}, "run_times": {"relaxation_and_ground_state": ["The learned potential PET-MAD, first guess at the structure, which DFT may not use (4 atoms): 16 s on 4 vCPUs (AMD EPYC).", "r²SCAN single point, 4 runs (4 atoms): from 4 s (486 k-points, light settings) to 9 s (128 k-points, spin-polarised) on 4 vCPUs (Intel Xeon), summing to 28 s.", "r²SCAN relaxation (4 atoms, 512 k-points, 7 steps): 13 s on 4 vCPUs (Intel Xeon).", "r²SCAN relaxation (4 atoms, 3,150 k-points, 5 steps): 12 s on 16 vCPUs (Intel Xeon).", "r²SCAN single point with band energies (4 atoms, 648 k-points, bands at 306 k-points): 10 s on 4 vCPUs (Intel Xeon).", "r²SCAN single point with density of states (4 atoms, 2,250 k-points): 15 s on 4 vCPUs (Intel Xeon).", "r²SCAN+SOC single point with density of states (4 atoms, 2,250 k-points): 19 s on 16 vCPUs (Intel Xeon).", "Together these used 14 vCPU-minutes."]}}